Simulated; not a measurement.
{"series": "Core levels of the products of the adsorption of compounds of Ru on bare Ir(111)", "what_changes": "the ligands", "about": "These values are gathered from the members' own records, and the series may have further members that aren't given here. A pair of members is compared in the methods that have both. The methods disagree on it if two put it in opposite orders, each by more than any stated margin, and it's otherwise too close to tell if one is within that margin. Signs are counted likewise. A percentage is null where the mean size is within the margin. Agreement between methods doesn't show that they're right.", "quantities": [{"quantity": "Ru 3d5/2 binding energy from the Fermi level, in eV", "methods_and_checks": ["Plane-wave PAW DFT in VASP 6.6.1, as the difference of total energies with and without a core hole, corrected on a surface for the hole's periodic images. Each functional takes the same structure, which r²SCAN+rVV10 in our DFT code relaxed, mostly from a learned potential's proposal. Each element's binding energies are tied to one measured line, so the functionals' agreement on their size shows little, and it's their changes between members that test them. The runs have a frozen core, and on our test molecules r²SCAN's 2p shifts of Al, Si, P and S were on average 6 to 7% larger than all-electron PySCF's, by up to 0.6 eV, and some metals' were off by as large a share or more. A small shift whose initial- and final-state parts nearly cancel can be off by a larger one. A member with unlike atoms of an element gives the sort that its note names. Unless the quantity names an element, that atom can be of another element from one member to the next, as the one that binds comes first. Outside metals each face has its own zero, its vacuum level, so a change of binding energy between faces includes that of their potentials, and spectra wouldn't show it as it stands. Members can differ in their site and coverage, and their own records have the known errors."], "members": [{"member": "RuO4", "note": "3d5/2 of Ru in O3Ru, bonded to 3 O, and to Ir of the surface; its sort is unchecked against measurements", "r²SCAN": 281.93, "RPBE": 281.73, "PBEsol": 281.69}, {"member": "RuCp2", "note": "3d5/2 of Ru in C10H8Ru, bonded to 10 C, and to 2 Ir of the surface; its sort is unchecked against measurements", "r²SCAN": 280.69, "RPBE": 280.68, "PBEsol": 280.64}, {"member": "Ru(EtCp)2", "note": "3d5/2 of Ru in C14H17Ru, bonded to 6 C, and to 3 Ir of the surface; its sort is unchecked against measurements", "r²SCAN": 279.97, "RPBE": 279.93, "PBEsol": 279.89}], "agreement": {"margin": 0.1, "all methods": {"on_each_member's_sign": {"agree": 3, "disagree": 0}, "on_each_pair's_order": {"agree": 3, "disagree": 0}}, "RPBE against r²SCAN": {"on_each_member's_sign": {"agree": 3, "disagree": 0}, "on_each_pair's_order": {"agree": 3, "disagree": 0}, "mean_difference": -0.0833, "mean_absolute_difference_as_percent_of_the_mean_size": 0.0, "mean_absolute_difference_in_changes_between_members_as_percent_of_their_mean_size": 9.7}, "PBEsol against r²SCAN": {"on_each_member's_sign": {"agree": 3, "disagree": 0}, "on_each_pair's_order": {"agree": 3, "disagree": 0}, "mean_difference": -0.123, "mean_absolute_difference_as_percent_of_the_mean_size": 0.0, "mean_absolute_difference_in_changes_between_members_as_percent_of_their_mean_size": 9.7}}}, {"quantity": "shift of the named atom's line from the free molecule's, in eV", "methods_and_checks": ["Plane-wave PAW DFT in VASP 6.6.1, as the difference of total energies with and without a core hole, corrected on a surface for the hole's periodic images. Each functional takes the same structure, which r²SCAN+rVV10 in our DFT code relaxed, mostly from a learned potential's proposal. Each element's binding energies are tied to one measured line, so the functionals' agreement on their size shows little, and it's their changes between members that test them. The runs have a frozen core, and on our test molecules r²SCAN's 2p shifts of Al, Si, P and S were on average 6 to 7% larger than all-electron PySCF's, by up to 0.6 eV, and some metals' were off by as large a share or more. A small shift whose initial- and final-state parts nearly cancel can be off by a larger one. A member with unlike atoms of an element gives the sort that its note names. Unless the quantity names an element, that atom can be of another element from one member to the next, as the one that binds comes first. Outside metals each face has its own zero, its vacuum level, so a change of binding energy between faces includes that of their potentials, and spectra wouldn't show it as it stands. Members can differ in their site and coverage, and their own records have the known errors."], "members": [{"member": "RuO4", "note": "3d5/2 of Ru in O3Ru, bonded to 3 O, and to Ir of the surface; counted from free RuO4's Ru bonded to 4 O; its sort is unchecked against measurements", "r²SCAN": -8.16, "RPBE": -7.8, "PBEsol": -7.51}, {"member": "RuCp2", "note": "3d5/2 of Ru in C10H8Ru, bonded to 10 C, and to 2 Ir of the surface; counted from free RuCp2's Ru bonded to 10 C; its sort is unchecked against measurements", "r²SCAN": 0.48, "RPBE": 0.37, "PBEsol": 0.57}, {"member": "Ru(EtCp)2", "note": "3d5/2 of Ru in C14H17Ru, bonded to 6 C, and to 3 Ir of the surface; counted from free Ru(EtCp)2's Ru bonded to 10 C; its sort is unchecked against measurements", "r²SCAN": 0.05, "RPBE": -0.09, "PBEsol": 0.11}], "agreement": {"margin": 0.1, "all methods": {"on_each_member's_sign": {"agree": 2, "disagree": 0, "too_close_to_tell": 1}, "on_each_pair's_order": {"agree": 3, "disagree": 0}}, "RPBE against r²SCAN": {"on_each_member's_sign": {"agree": 2, "disagree": 0, "too_close_to_tell": 1}, "on_each_pair's_order": {"agree": 3, "disagree": 0}, "mean_difference": 0.0367, "mean_absolute_difference_as_percent_of_the_mean_size": 7.0, "mean_absolute_difference_in_changes_between_members_as_percent_of_their_mean_size": 5.8}, "PBEsol against r²SCAN": {"on_each_member's_sign": {"agree": 2, "disagree": 0, "too_close_to_tell": 1}, "on_each_pair's_order": {"agree": 3, "disagree": 0}, "mean_difference": 0.267, "mean_absolute_difference_as_percent_of_the_mean_size": 9.2, "mean_absolute_difference_in_changes_between_members_as_percent_of_their_mean_size": 6.8}}}, {"quantity": "shift from the substrate's own line, of a surface atom that the species has changed, in eV", "methods_and_checks": ["Plane-wave PAW DFT in VASP 6.6.1, as the difference of total energies with and without a core hole, corrected on a surface for the hole's periodic images. Each functional takes the same structure, which r²SCAN+rVV10 in our DFT code relaxed, mostly from a learned potential's proposal. Each element's binding energies are tied to one measured line, so the functionals' agreement on their size shows little, and it's their changes between members that test them. The runs have a frozen core, and on our test molecules r²SCAN's 2p shifts of Al, Si, P and S were on average 6 to 7% larger than all-electron PySCF's, by up to 0.6 eV, and some metals' were off by as large a share or more. A small shift whose initial- and final-state parts nearly cancel can be off by a larger one. A member with unlike atoms of an element gives the sort that its note names. Unless the quantity names an element, that atom can be of another element from one member to the next, as the one that binds comes first. Outside metals each face has its own zero, its vacuum level, so a change of binding energy between faces includes that of their potentials, and spectra wouldn't show it as it stands. Members can differ in their site and coverage, and their own records have the known errors."], "members": [{"member": "RuO4", "note": "4f7/2 of surface Ir bonded to 9 Ir, and to O of the species; its sort is unchecked against measurements", "r²SCAN": -0.12, "RPBE": -0.12, "PBEsol": -0.11}, {"member": "RuCp2", "note": "4f7/2 of surface Ir bonded to 9 Ir, and to C of the species; its sort is unchecked against measurements", "r²SCAN": -0.08, "RPBE": -0.09, "PBEsol": -0.1}, {"member": "Ru(EtCp)2", "note": "4f7/2 of surface Ir bonded to 9 Ir, and to 2 C of the species; its sort is unchecked against measurements", "r²SCAN": -0.17, "RPBE": -0.16, "PBEsol": -0.17}], "agreement": {"margin": 0.1, "all methods": {"on_each_member's_sign": {"agree": 2, "disagree": 0, "too_close_to_tell": 1}, "on_each_pair's_order": {"agree": 0, "disagree": 0, "too_close_to_tell": 3}}, "RPBE against r²SCAN": {"on_each_member's_sign": {"agree": 2, "disagree": 0, "too_close_to_tell": 1}, "on_each_pair's_order": {"agree": 0, "disagree": 0, "too_close_to_tell": 3}, "mean_difference": 0.0, "mean_absolute_difference_as_percent_of_the_mean_size": 5.4, "mean_absolute_difference_in_changes_between_members_as_percent_of_their_mean_size": null}, "PBEsol against r²SCAN": {"on_each_member's_sign": {"agree": 2, "disagree": 0, "too_close_to_tell": 1}, "on_each_pair's_order": {"agree": 0, "disagree": 0, "too_close_to_tell": 3}, "mean_difference": -0.00333, "mean_absolute_difference_as_percent_of_the_mean_size": 8.1, "mean_absolute_difference_in_changes_between_members_as_percent_of_their_mean_size": null}}}, {"quantity": "C 1s binding energy from the Fermi level, in eV", "methods_and_checks": ["Plane-wave PAW DFT in VASP 6.6.1, as the difference of total energies with and without a core hole, corrected on a surface for the hole's periodic images. Each functional takes the same structure, which r²SCAN+rVV10 in our DFT code relaxed, mostly from a learned potential's proposal. Each element's binding energies are tied to one measured line, so the functionals' agreement on their size shows little, and it's their changes between members that test them. The runs have a frozen core, and on our test molecules r²SCAN's 2p shifts of Al, Si, P and S were on average 6 to 7% larger than all-electron PySCF's, by up to 0.6 eV, and some metals' were off by as large a share or more. A small shift whose initial- and final-state parts nearly cancel can be off by a larger one. A member with unlike atoms of an element gives the sort that its note names. Unless the quantity names an element, that atom can be of another element from one member to the next, as the one that binds comes first. Outside metals each face has its own zero, its vacuum level, so a change of binding energy between faces includes that of their potentials, and spectra wouldn't show it as it stands. Members can differ in their site and coverage, and their own records have the known errors."], "members": [{"member": "RuCp2", "note": "1s of C in C10H8Ru, bonded to 2 C and Ru, and to Ir of the surface; its sort is unchecked against measurements", "r²SCAN": 284.28, "RPBE": 284.33, "PBEsol": 284.49}, {"member": "Ru(EtCp)2", "note": "1s of C in C14H17Ru, bonded to C and Ru, and to 3 Ir of the surface; its sort is unchecked against measurements", "r²SCAN": 284.17, "RPBE": 284.24, "PBEsol": 284.44}], "agreement": {"margin": 0.1, "all methods": {"on_each_member's_sign": {"agree": 2, "disagree": 0}, "on_each_pair's_order": {"agree": 0, "disagree": 0, "too_close_to_tell": 1}}, "RPBE against r²SCAN": {"on_each_member's_sign": {"agree": 2, "disagree": 0}, "on_each_pair's_order": {"agree": 0, "disagree": 0, "too_close_to_tell": 1}, "mean_difference": 0.06, "mean_absolute_difference_as_percent_of_the_mean_size": 0.0, "mean_absolute_difference_in_changes_between_members_as_percent_of_their_mean_size": 18.2}, "PBEsol against r²SCAN": {"on_each_member's_sign": {"agree": 2, "disagree": 0}, "on_each_pair's_order": {"agree": 0, "disagree": 0, "too_close_to_tell": 1}, "mean_difference": 0.24, "mean_absolute_difference_as_percent_of_the_mean_size": 0.1, "mean_absolute_difference_in_changes_between_members_as_percent_of_their_mean_size": 54.5}}}]}